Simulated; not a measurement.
{"formula": "PbS", "space_group": "Fm-3m", "property": "a dopant's or impurity's charge states, levels and formation energy", "of": {"defect": "I on S's site"}, "series": ["Guests on S's site in PbS (Fm-3m)", "I on S's site in different crystals"], "results": {"r²SCAN+rVV10": {"method": {"name": "r²SCAN+rVV10 supercell at one k-point, searched from several starting structures in PBEsol, corrected for its size, and set against HSE06's band edges, with the energies of the states that are stable or nearly so from a larger supercell of 128 atoms at four k-points", "program": "VASP 6.6.1 for the supercells and the alignment of the band edges, and our DFT code for the host's permittivities, gap in HSE06 and competing phases, with our own scripts for the search, the relaxations and the size correction", "known_error": "As it's run here, 16 levels of single donors were 0.12 eV from measured ones on average, or 39% of their mean depth. It gave no value for 4 more, which may be the harder ones. For impurities of all sorts it missed our pass mark in Ge, since it lacked over a fifth of the levels and it often mistook the change from one guest to another: 29 levels were 24% of the gap off on average, and mostly too high. The tests of the method as it's run here weren't blind: the calculation, and our rules for which values count, were refined after results on those cases had been seen, though nothing was fitted to them. With earlier builds and no larger supercell, a blind test missed our pass mark on 20 donors, whose depths were 0.15 eV from measured ones on average (75% of the mean depth). Formation energies were checked only for 8 interstitial 3d metals in Si, and were 0.43 eV (16%) from measured ones on average, and mostly too low.", "formation_energies": "They are VASP's, all shifted by under 0.01 eV, which is our DFT code's difference from it on single points at a charge of +1, each with its own elements. That is because VASP's PAW files here are lighter."}, "values": {"host_band_gap_in_HSE06_eV": 0.8, "stable_charges": [1, 0], "further_charges_may_be_stable": true, "transition_levels": [{"charges": "+1/0", "rests_on": "a hydrogen-like model with r²SCAN's band mass", "above_valence_band_eV": 0.8, "below_conduction_band_eV": 0.0, "kind": "shallow donor"}], "formation_energy_with_fermi_level_at_valence_band_top_eV": {"+1": 0.0, "0": 0.8}, "formation_energy_with_fermi_level_in_mid_gap_eV": 0.4, "growth_for_these_energies": {"favours_the_defect": "most", "chemical_potentials_from_elements_at_0_K_eV": {"I": -1.1, "S": -1.34}, "in_equilibrium_with": ["elemental Pb", "solid Pb₅S₂I₆ from the Materials Project"]}}, "bader_charges": {"method": "Bader's partition of r²SCAN+rVV10's density in our DFT code, on VASP's structures and spins, in units of e. They are usually much smaller than formal charges.", "by_the_cell's_charge": {"+1": {"guest": -0.51, "atom_that_it_replaces": -1.06, "nearest_neighbours": [{"element": "Pb", "count": 6, "mean_charge": 1.05, "in_the_perfect_crystal": 1.06}]}}}, "second_code": {"method": "Our DFT code repeated the stable states in r²SCAN+rVV10 as single points on VASP's structures and spins, with its own PAW files and its own energies of the elements. It then searched each for a lower electronic state, with the spin free and the atoms held. The structures, the band edges, any change in a larger supercell and any hydrogen-like estimate are taken from the first calculation, so those aren't checked.", "formation_energy_from_the_elements_in_mid_gap": {"VASP_eV": 0.63, "dft_eV": 0.63, "difference_as_percent": 0.3}, "search_by_charge": {"+1": "It found no state more than 0.05 eV lower."}}}, "HSE06": {"method": {"name": "HSE06 supercell at one k-point, with the atoms relaxed from where r²SCAN+rVV10 left them after a search in PBEsol, and corrected for its size, with r²SCAN+rVV10's changes of energy in a larger supercell of 128 atoms at four k-points", "program": "Our DFT code, after the semilocal runs in VASP 6.6.1, with our own scripts for the search, the relaxations and the size correction", "known_error": "As it's run here, 19 levels of single donors were 0.10 eV from measured ones on average, or 32% of their mean depth. It gave no value for 1 more, which may be the harder ones. For impurities of all sorts it missed our pass mark in Ge, since it lacked over a fifth of the levels and it often mistook the change from one guest to another: 30 levels were 24% of the gap off on average, and mostly too high. The tests of the method as it's run here weren't blind: the calculation, and our rules for which values count, were refined after results on those cases had been seen, though nothing was fitted to them. With an earlier build of VASP, no larger supercell and the atoms held, a blind test missed our pass mark on 20 donors, whose depths were 0.13 eV from measured ones on average (59% of the mean depth)."}, "values": {"host_band_gap_eV": 0.8, "stable_charges": [1, 0], "further_charges_may_be_stable": true, "transition_levels": [{"charges": "+1/0", "rests_on": "a hydrogen-like model with r²SCAN's band mass", "above_valence_band_eV": 0.8, "below_conduction_band_eV": 0.0, "kind": "shallow donor"}]}}, "DD-RSH-CAM": {"method": {"name": "DD-RSH-CAM supercell at one k-point, with the atoms relaxed from where r²SCAN+rVV10 left them after a search in PBEsol, and corrected for its size, with r²SCAN+rVV10's changes of energy in a larger supercell of 128 atoms at four k-points", "program": "Our DFT code, after the semilocal runs in VASP 6.6.1, with our own scripts for the search, the relaxations and the size correction", "known_error": "As it's run here, 20 levels of single donors were 0.15 eV from measured ones on average, or 50% of their mean depth, and mostly too deep. For impurities of all sorts it missed our pass mark in Ge, since it lacked over a fifth of the levels and it often mistook the change from one guest to another: 30 levels were 23% of the gap off on average, and mostly too high. The tests of the method as it's run here weren't blind: the calculation, and our rules for which values count, were refined after results on those cases had been seen, though nothing was fitted to them. With an earlier build of VASP, no larger supercell and the atoms held, a blind test missed our pass mark on 17 donors, whose depths were 0.19 eV from measured ones on average (79% of the mean depth)."}, "values": {"host_band_gap_eV": 0.59, "stable_charges": [1, 0], "further_charges_may_be_stable": true, "transition_levels": [{"charges": "+1/0", "rests_on": "a hydrogen-like model with r²SCAN's band mass", "above_valence_band_eV": 0.59, "below_conduction_band_eV": 0.0, "kind": "shallow donor"}]}}}, "agreement": "The functionals r²SCAN+rVV10, HSE06 and DD-RSH-CAM agree that this defect can turn positive (a donor level), and that it is stable at a charge of +1 and 0. A level counts here however deep it is, and needn't dope the crystal. Further charges may be stable in each. The one level that can be compared is (+1/0): r²SCAN+rVV10, HSE06 and DD-RSH-CAM make it shallow by the same hydrogen-like model, and differ by under 1% of the gap. These results aren't independent: the hybrids start from r²SCAN+rVV10's structures and spins, or from each other's, and try no other charge, and r²SCAN+rVV10 takes HSE06's band edges.", "formation_energy_from_the_elements_in_mid_gap": {"about": "The guest comes from its element at 0 K, and any atom that it replaces returns to its own, so no compound limits their chemical potentials. The Fermi level is in the middle of HSE06's gap, and each method has its own lowest charge there. The elements have r²SCAN's structures and magnetic orders in each method, but for weak moments and moves worth under 0.05 eV, and any change that r²SCAN found in a larger supercell is added in each. Unless it's noted otherwise, the r²SCAN and rev-vdW-DF2 values are VASP's, shifted by our DFT code's difference from it on single points in r²SCAN. The HSE06 value comes from the same code and supercells as its levels, with no dispersion forces. The rev-vdW-DF2 value comes from single points in VASP on r²SCAN's structures and spins, at each charge within 0.5 eV of the lowest in r²SCAN. HSE06's and rev-vdW-DF2's formation energies haven't been checked against measurements.", "r²SCAN+rVV10": {"program": "VASP, shifted towards our DFT code", "charge": 1, "energy_eV": 0.63}, "HSE06": {"program": "our DFT code", "charge": 1, "energy_eV": 0.56, "by_charge_with_fermi_level_at_valence_band_top_eV": {"+1": 0.16}}, "rev-vdW-DF2": {"program": "VASP, shifted towards our DFT code", "charge": 1, "energy_eV": 0.74}, "agreement": {"on_the_sign": "they agree", "spread_eV": 0.18, "spread_as_percent_of_the_mean_size": 28}}, "explaining_quantities": {"about": "These are for the first supercell, and the charges that came out stable, except those whose energy is only an estimate. Each functional relaxes from the last one's structure, and stops once it's predicted to gain under 8 meV more (16 in r²SCAN, after its first step), so distances may be a few hundredths of an Å off its own minimum, or still the last one's. One k-point can split bonds that should be equal, by as much as 6% for a soft centre in a narrow gap, and so a splitting of that size doesn't show a real distortion. A guest's move off its site may be false too. Orbitals are Kohn–Sham ones at the supercell's one k-point, which misses the band edges, and count from that functional's own valence-band top with no correction for the cell's charge, so they aren't transition levels. The nearest atoms needn't all be bonded.", "host_band_edges_on_r²SCAN+rVV10's_structure_with_the_mean_potentials_aligned": {"r²SCAN+rVV10": {"valence_band_top_eV": 0.0, "conduction_band_bottom_eV": 0.6}, "HSE06": {"valence_band_top_eV": -0.15, "conduction_band_bottom_eV": 0.66}}, "host_static_permittivity_in_r²SCAN_principal_values": [217.1, 217.1, 217.1], "r²SCAN+rVV10": {"moments_and_shares": "within VASP's atomic spheres", "nearest_atoms_of_the_replaced_atom_Å": {"Pb": [2.97, 2.97, 2.97, 2.97, 2.97, 2.97]}, "by_charge": {"+1": {"no_atom_moved_in_this_functional": true, "nearest_atoms_Å": {"Pb": [3.21, 3.22, 3.22, 3.22, 3.22, 3.22]}, "guest_off_its_site_Å": 0.0, "largest_move_of_a_host_atom_Å": 0.25, "the_cell's_moment_μB": 0, "highest_filled_orbital": {"eV": -0.38, "percent_on_the_guest": 2}, "lowest_empty_orbital": {"eV": 0.89, "percent_on_the_guest": 1}}}}, "HSE06": {"moments_and_shares": "Hirshfeld's and Voronoi's, in our DFT code", "nearest_atoms_of_the_replaced_atom_Å": {"Pb": [2.97, 2.97, 2.97, 2.97, 2.97, 2.97]}, "by_charge": {"+1": {"nearest_atoms_Å": {"Pb": [3.21, 3.22, 3.22, 3.22, 3.22, 3.22]}, "guest_off_its_site_Å": 0.01, "largest_move_of_a_host_atom_Å": 0.25, "the_cell's_moment_μB": 0, "highest_filled_orbital": {"eV": -0.42, "percent_on_the_guest": 2}, "lowest_empty_orbital": {"eV": 1.13, "percent_on_the_guest": 1}}}}, "DD-RSH-CAM": {"moments_and_shares": "Hirshfeld's and Voronoi's, in our DFT code", "nearest_atoms_of_the_replaced_atom_Å": {"Pb": [2.97, 2.97, 2.97, 2.97, 2.97, 2.97]}, "by_charge": {"+1": {"nearest_atoms_Å": {"Pb": [3.21, 3.22, 3.22, 3.22, 3.22, 3.22]}, "guest_off_its_site_Å": 0.01, "largest_move_of_a_host_atom_Å": 0.25, "the_cell's_moment_μB": 0, "highest_filled_orbital": {"eV": -0.45, "percent_on_the_guest": 2}, "lowest_empty_orbital": {"eV": 0.93, "percent_on_the_guest": 1}}}}}, "structure": {"host": {"relaxed_in": "r²SCAN+rVV10", "relaxed_by": "our DFT code", "cell": {"a": 5.942}, "sites": [["Pb", "4a", 0, 0, 0], ["S", "4b", 0.5, 0.5, 0.5]], "starting_structure": "a measured one from the Crystallography Open Database"}, "defect_in_r²SCAN+rVV10": {"supercell_vectors_Å": [[8.913, 0.0, -8.913], [0.0, 8.913, -8.913], [8.913, 8.913, 0.0]], "the_16_nearest_atoms_from_the_guest_by_charge_Å": {"+1": [["Pb", -0.01, 3.21, 0.0], ["Pb", 0.0, -3.22, -0.01], ["Pb", 0.0, 0.0, 3.22], ["Pb", 3.22, 0.0, 0.0], ["Pb", -0.01, 0.0, -3.22], ["Pb", -3.22, 0.0, -0.01], ["S", 2.96, 0.0, -2.96], ["S", -2.96, 0.0, 2.97], ["S", -0.01, 2.96, -2.97], ["S", -2.98, 2.96, 0.0], ["S", 2.98, 2.97, 0.0], ["S", 0.0, -2.96, 2.98], ["S", 2.98, -2.97, 0.0], ["S", -2.97, -2.97, 0.0], ["S", -0.01, -2.97, -2.97], ["S", 0.0, 2.97, 2.97]]}}}, "notes": {"on all the methods": ["Charges from +1 to −1 were calculated, in a supercell of 54 atoms whose images lie 12.6 Å apart. There, at one mean-value k-point, away from Γ, VASP relaxed 13 defect structures with PBEsol, and then, with r²SCAN+rVV10, the best at each charge that the defect held. A relaxation stops, often at its first step in the second functional, once it is predicted to gain under 4 meV more in the first or 8 meV in the second (16 after its first step), and that gain is counted. One that runs out of steps may have up to 50 meV left. The size correction (after Kumagai and Oba) uses a static permittivity of over 200. Of the structures in PBEsol, 4 began from random distortions, at a charge of +1. Where PBEsol left other forms near the best there, the lowest few were relaxed in r²SCAN+rVV10 too. That stage found no clearly lower state that is counted.", "At a charge of +1, it has 6 Pb at 3.22 Å, where S had 6 Pb at 2.97 Å.", "At a charge of −1 the extra electrons spread widely from each of the search's usual starting structures that settled in PBEsol, whose conduction band lies too low. So three distorted starting structures were relaxed again at a k-point where that band lies 1.00 eV higher. None gave a settled structure with those electrons localised in the gap. A DX centre isn't ruled out.", "Only the nearest neighbours are listed, so longer bonds may be left out.", "Every value leaves out spin–orbit coupling, which in r²SCAN+rVV10 narrows the host's gap by 0.48 eV (82%).", "The host was relaxed with its symmetry kept. On a coarser k-mesh that both codes took, VASP's gap with the supercell's PAW files differs from our DFT code's in HSE06 by +0.011 eV (+1.4%), and in DD-RSH-CAM by +0.051 eV (+8.7%). The conduction-band bottom is set by our DFT code's gap, so depths below it from VASP's cells would change by as much against VASP's own.", "DD-RSH-CAM's share of exact exchange comes from the electronic permittivity in r²SCAN, and wasn't made self-consistent. Fitted to the screening in the random-phase approximation on r²SCAN's bands, its inverse range is 1.22 Å⁻¹.", "Spin–orbit coupling closes the host's gap in r²SCAN, or nearly does, and may invert its bands, so that gap's change may understate how far the edges move.", "The search can still miss a lower structure. In 91 settled defects of a random sample, twelve further random starting structures at each charge that they held lowered the least energy at some Fermi level by over 0.1 eV in 11, in r²SCAN's first supercell. The median of those falls was 0.4 eV (17% of the gap), and the largest 1.9 eV. Counting unstable charges too, 27 of 424 states fell by over 0.1 eV. This record's values include no such further random structures.", "To scale any error here, 0.1 eV is 12% of this crystal's gap in HSE06. The tests and other runs of ours that the methods' notes cite mostly used earlier builds of the programs."], "on r²SCAN+rVV10": ["Aligned by the mean electrostatic potential, HSE06's valence-band top lies 0.15 eV below r²SCAN+rVV10's, and its conduction-band bottom 0.06 eV above r²SCAN+rVV10's, whose gap is 0.60 eV with the supercell's settings. Unless it is said below, a deep level stays put while those edges move, so its depth changes by that edge's shift.", "With r²SCAN+rVV10, VASP also relaxed the states that are stable or nearly so in a larger supercell, of 128 atoms whose images lie 16.8 Å apart, and corrected them likewise. That changed their energies by −0.03 eV at +1. In that cell they and the perfect crystal were last relaxed with four k-points in place of one, which by itself changed their energies by up to 0.01 eV. The results include those changes, while the structures are the first cell's. Any other charge takes the change of the nearest one that was repeated. Counting from the valence-band top, the first cell alone gave (+1/0) shallow, under 0.01 eV from the conduction-band bottom by a hydrogen-like model.", "The level (+1/0) is shallow: no deeper state of its electron was found by a search that began in PBEsol, and a hydrogen-like model with a calculated band mass of 0.19 free-electron masses binds it by under 0.01 eV.", "I₂ is taken as no richer than at 1000 K and 1 bar, and all else is at 0 K.", "The chemical potentials rest on energies at 0 K in r²SCAN+rVV10, by our DFT code, of the elements, the host and any competing phases, each relaxed within its symmetry and searched for lower magnetic states in small cells. Those phases were picked from lists of known and predicted crystals by earlier calculations and learned potentials' estimates, so one may have been missed. Unmeasured cells that seem to be only the host with a little of the guest weren't counted."], "on HSE06": ["Our DFT code then relaxed the perfect cell and two of the defect's structures in HSE06, on the same lattice but without dispersion forces. The perfect cell's atoms hardly moved. The valence-band top is the perfect cell's highest level, moved by HSE06's step from its k-point to the true top, and the gap of 0.8 eV is HSE06's by our DFT code.", "At each structure's end our DFT code searched for a lower electronic state, with the net spin free. The atoms were held in that search, so it can miss a state that is lower only once they have moved. For the states that count it found none more than 0.03 eV lower.", "With r²SCAN+rVV10, VASP also relaxed the states that are stable or nearly so in a larger supercell, of 128 atoms whose images lie 16.8 Å apart, and corrected them likewise. That changed their energies by −0.03 eV at +1. In that cell they and the perfect crystal were last relaxed with four k-points in place of one, which by itself changed their energies by up to 0.01 eV. HSE06 wasn't run in that cell, and its energies at those charges are given the same changes. Any other charge takes the change of the nearest one that was repeated.", "As the Fermi level rises through the gap, the defect's charge goes from +1 to 0. (+1/0) is shallow: no deeper state of its electron was found, and a hydrogen-like model with a calculated band mass of 0.19 free-electron masses binds it by under 0.01 eV. No negative state was found to be stable in the gap.", "Counting from the valence-band top, the study from r²SCAN+rVV10's energies, in the same gap, has (+1/0) shallow, under 0.01 eV from the conduction-band bottom by a hydrogen-like model.", "In HSE06 some of the charge is in a band at a charge of 0, so that state is left out.", "The defect's own relaxation in HSE06 gained 0.00 eV at +1.", "These further numbers aren't settled. A state at a charge of 0 isn't counted, since some of the charge is in a band. If it is counted, then by HSE06's own states, at +1 and 0, (+1/0) lies 0.21 eV inside the conduction band. The energy of so spread an electron depends on the cell. At its one k-point, the perfect crystal's lowest empty level lies 0.35 eV above the conduction-band bottom, and the electron gains up to 0.09 eV by exchange with itself.", "A shallow level's depth isn't the hybrid's own, since the model takes the mass and permittivity that the study in r²SCAN used."], "on DD-RSH-CAM": ["Our DFT code then relaxed the perfect cell and two of the defect's structures in DD-RSH-CAM, on the same lattice but without dispersion forces. The perfect cell's atoms hardly moved. The valence-band top is the perfect cell's highest level, moved by DD-RSH-CAM's step from its k-point to the true top, and the gap of 0.6 eV is DD-RSH-CAM's by our DFT code. DD-RSH-CAM's share of exact exchange falls from 100% at short range to 7% at long range, which is the inverse of the crystal's electronic permittivity, and is half way between at 0.4 Å.", "At each structure's end our DFT code searched for a lower electronic state, with the net spin free. The atoms were held in that search, so it can miss a state that is lower only once they have moved. For the states that count it found none more than 0.03 eV lower.", "With r²SCAN+rVV10, VASP also relaxed the states that are stable or nearly so in a larger supercell, of 128 atoms whose images lie 16.8 Å apart, and corrected them likewise. That changed their energies by −0.03 eV at +1. In that cell they and the perfect crystal were last relaxed with four k-points in place of one, which by itself changed their energies by up to 0.01 eV. DD-RSH-CAM wasn't run in that cell, and its energies at those charges are given the same changes. Any other charge takes the change of the nearest one that was repeated.", "As the Fermi level rises through the gap, the defect's charge goes from +1 to 0. (+1/0) is shallow: no deeper state of its electron was found, and a hydrogen-like model with a calculated band mass of 0.19 free-electron masses binds it by under 0.01 eV. No negative state was found to be stable in the gap.", "Counting from the valence-band top, the study from r²SCAN+rVV10's energies, in HSE06's gap of 0.8 eV, has (+1/0) shallow, under 0.01 eV from the conduction-band bottom by a hydrogen-like model.", "In DD-RSH-CAM some of the charge is in a band at a charge of 0, so that state is left out.", "The defect's own relaxation in DD-RSH-CAM gained 0.00 eV at +1.", "These further numbers aren't settled. A state at a charge of 0 isn't counted, since some of the charge is in a band. If it is counted, then by DD-RSH-CAM's own states, at +1 and 0, (+1/0) lies 0.20 eV inside the conduction band. The energy of so spread an electron depends on the cell. At its one k-point, the perfect crystal's lowest empty level lies 0.37 eV above the conduction-band bottom, and the electron gains up to 0.12 eV by exchange with itself.", "A shallow level's depth isn't the hybrid's own, since the model takes the mass and permittivity that the study in r²SCAN used."]}, "run_times": ["HSE06 single point, with a search for lower states, in our DFT code (54 atoms): 236 s on 8 vCPUs (AMD EPYC).", "HSE06 relaxation, with a search for lower states, in our DFT code, 3 runs (54 atoms): 85 to 730 s each on 8 vCPUs (AMD EPYC, Intel Xeon).", "HSE06 band edges of the host in our DFT code (2 atoms): 5 s on 16 vCPUs (AMD EPYC).", "DD-RSH-CAM single point, with a search for lower states, in our DFT code (54 atoms): 211 s on 8 vCPUs (AMD EPYC).", "DD-RSH-CAM relaxation, with a search for lower states, in our DFT code, 3 runs (54 atoms): 161 to 546 s each on 8 vCPUs (AMD EPYC, Intel Xeon).", "DD-RSH-CAM band edges of the host in our DFT code (2 atoms): 6 s on 16 vCPUs (AMD EPYC).", "HSE06 single point of a reference in our DFT code, 2 runs (4 to 32 atoms): 17 to 44 s each on 8 vCPUs (AMD EPYC).", "r²SCAN+rVV10 single point, with a search for lower states, in our DFT code, 2 runs (54 atoms): 39 to 178 s each on 8 vCPUs (AMD EPYC, Intel Xeon).", "r²SCAN+rVV10 single point of a reference in our DFT code, 2 runs (4 to 32 atoms): 6 to 7 s each on 8 vCPUs (AMD EPYC, Intel Xeon)."]}